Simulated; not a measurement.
{"step": "hfac* → CF3C(O)CC(CF3)O* + H*", "abbreviations": {"hfac": "hexafluoroacetylacetonate, C5HO2F6"}, "face": "Rh(211)", "about": "Part of a network of reactions for the thermal atomic layer deposition of Rh on itself. The slab was cut from the crystal at rev-vdW-DF2's lattice (a = 3.811 Å), and is 8.4 Å thick, with its lowest 50% of atoms held. It has (111) terraces three atoms wide, between (100) steps. In rev-vdW-DF2's tests of this slab with Cl, CO and an adatom, a finer k-mesh than the energies' moved an energy of adsorption by up to 0.02 eV (1.3%), a wider cell (where the site was the same) by 0.006 eV (0.4%), and more held layers by 0.03 eV (1.7%), where the percentages are of those energies' mean size. The clean slab has no moment in rev-vdW-DF2, but r²SCAN+rVV10 has a magnetic state that is 2 meV an atom lower, which isn't used.", "method": "Plane-wave PAW DFT in our DFT code. rev-vdW-DF2 made the structures and vibrations, from starts that learned potentials proposed, and r²SCAN+rVV10, optB88-vdW and RPBE are single points on those structures. optB88-vdW is close kin to rev-vdW-DF2, so their agreement shows little, and RPBE has no dispersion, so it binds large fragments too weakly. A star marks what is adsorbed. Each fragment is alone in its cell on a clean face, where a film that grows is crowded and rough. Energies are electronic, with no zero-point energy unless they say so. The slab is Rh120, with its lowest 60 atoms held, in a cell of 1.78 nm² by 27.5 Å, with a dipole correction. Its k-mesh is 2×2 shifted for structures and 2×2 shifted for energies, which are extrapolated from a Gaussian smearing of 0.2 eV. Each energy had a search for lower electronic states. rev-vdW-DF2's also tested for a magnet, and the other methods have spin only where it found one. Wavenumbers are with the slab held still, so by the reduced mass the stretch of a bond to one of its atoms is too low, by up to about half where that atom is much the lighter. Reactants and products are each at their lowest found, and apart, from runs that aren't among those timed here. Atoms count as bonded within 1.22 times the sum of their covalent radii plus 0.1 Å, and hollows of different stacking aren't told apart.", "search": "The learned potential PET-MAD began 18 scans and 40 guesses with the bonds half made, and refined the lowest, which it also tried at 24 other places. Another learned potential climbed from 32 copies of the lowest tops. DFT tried 4 of the lowest paths, and a lower one may exist. Moves between sites and conformers are taken to be faster than the step. One calculator jumped between all these structures, which is the likely cause of any warning on its trajectory's energy.", "known_errors": ["Against 15 barriers of small molecules on Ru, Rh, Ir and NiAl, derived from measurements (three are those of functionals that match molecular beams, one of them RPBE), the mean absolute error was 0.41 eV (46% of the mean size) in rev-vdW-DF2, 0.50 (55%) in r²SCAN+rVV10, 0.35 (39%) in optB88-vdW and 0.16 (18%) in RPBE. On average rev-vdW-DF2 put the 7 from the gas 0.56 eV (77%) too low, the 5 splittings on the surface 0.29 eV (31%) too low and the 3 recombinations 0.28 eV (22%) too high. In rev-vdW-DF2, 29 differences between them of over 0.2 eV (0.87 on average) were 58% off, and 86% had the right sign. So rev-vdW-DF2 missed our pass mark (0.2 eV and 25%, with differences under 50% off and 85% right in sign). RPBE met it. Trends between faces are barely tested. No measured case had a halogen, a precursor or a large ligand, or was on Mo or a silicide.", "A random 162 steps were searched again on PET-MAD alone, about three times as hard and from another seed. In rev-vdW-DF2 its top was over 0.1 eV lower (about 14% of a typical barrier) in 24, and that much higher in 11. Only 10 of the lower ones were converged saddles that lead to the products, and those were at most 0.5 eV lower.", "As a test of the program alone, VASP made r²SCAN+rVV10 single points on the same structures for 1099 steps of smaller fragments without spin. Its barriers differed from our DFT code's by a mean 0.004 eV (0.6% of their mean size), and by at most 0.03."], "outcome": "The top is a saddle that was converged on DFT's forces, with a negative curvature along its mode. DFT relaxations from its two sides gave the structures before and after it. Those could stop at 0.05 eV/Å, so either may be a shelf and no true minimum.", "top_above_the_reactants_eV": {"rev-vdW-DF2": 0.95, "r²SCAN+rVV10": 1.16, "optB88-vdW": 0.95, "RPBE": 0.29, "range": "0.87 eV, 104% of their mean size (0.21 eV without RPBE)"}, "reaction_energy_eV": {"rev-vdW-DF2": 0.32, "r²SCAN+rVV10": 0.21, "optB88-vdW": 0.41, "RPBE": 0.56, "range": "0.35 eV, 93% of their mean size (0.20 eV without RPBE)", "signs": "agree"}, "rates": {"about": "By transition-state theory, at kT/h over the highest in free energy of the top and the two sides, with no tunnelling, diffusion or count of equivalent paths. Where two fragments meet, a constant is per site, and is to be multiplied by both coverages. The adsorbate's atoms vibrate harmonically on a rigid slab, with imaginary modes and those under 50 cm⁻¹ raised to that, which understates the entropy of what is loosely bound.", "°C": [200, 300, 400], "forward": {"rev-vdW-DF2_zero_point_change_to_the_top_eV": -0.16, "rev-vdW-DF2_prefactor_over_the_top_at_300_°C_per_s": "2.8e+13", "log10_rate_constant_per_s": {"rev-vdW-DF2": [4.9, 6.5, 7.6], "r²SCAN+rVV10": [2.7, 4.6, 6.0], "optB88-vdW": [5.0, 6.5, 7.6], "RPBE": [8.5, 9.4, 10.0], "range": [5.8, 4.8, 4.0], "range_without_RPBE": [2.3, 1.9, 1.6]}}, "backward": {"rev-vdW-DF2_zero_point_change_to_the_top_eV": 0.0, "rev-vdW-DF2_prefactor_over_the_top_at_300_°C_per_s": "4.2e+13", "log10_rate_constant_per_s": {"rev-vdW-DF2": [6.8, 8.1, 8.9], "r²SCAN+rVV10": [3.5, 5.3, 6.5], "optB88-vdW": [7.9, 8.9, 9.6], "RPBE": [13.0, 13.1, 13.1], "range": [9.5, 7.8, 6.6], "range_without_RPBE": [4.4, 3.6, 3.1]}}}, "in_rev-vdW-DF2": {"apart": {"hfac*": "O to 2 Rh (×2); C to 1 Rh (×3)", "H*": "H to 2 Rh", "CF3C(O)CC(CF3)O*": "O to 2 Rh (×2); C to 1 Rh (×2); C to 2 Rh"}, "along_the_path": {"before": {"eV_against_the_top_on_the_structures_mesh": -0.81, "parting_C3–H4_Å": 1.1, "bonded": "O to 1 Rh (×2); C to 1 Rh (×2)"}, "top": {"eV_against_the_top_on_the_structures_mesh": 0.0, "parting_C3–H4_Å": 1.49, "bonded": "O to 1 Rh (×2); C to 1 Rh; H to 2 Rh"}, "after": {"eV_against_the_top_on_the_structures_mesh": -0.32, "parting_C3–H4_Å": 2.5, "bonded": "O to 1 Rh (×2); C to 1 Rh; H to 2 Rh"}}, "at_the_top": {"bonds_to_the_slab_Å": {"O1–Rh(s)": [2.03], "C3–Rh(s)": [2.06], "H4–Rh(s)": [1.84, 1.91], "O6–Rh(s)": [2.05]}, "own_bonds_Å": {"O1–C2": 1.28, "C2–C3": 1.41, "C3–C5": 1.43, "C5–O6": 1.27, "C5–C7": 1.54, "C7–F8": 1.35, "C7–F9": 1.34, "C7–F10": 1.36, "C2–C11": 1.55, "C11–F12": 1.35, "C11–F13": 1.35, "C11–F14": 1.35}, "bader_charge_e": -0.75, "bader_charges_e": {"O1": -1.04, "C2": 0.81, "C3": -0.18, "C5": 0.83, "O6": -1.04, "C7": 1.77, "F8": -0.63, "F9": -0.61, "F10": -0.63, "C11": 1.78, "F12": -0.61, "F13": -0.61, "F14": -0.63}, "work_function_eV": {"clean": 5.14, "with_it": 5.54}, "d_band_centre_of_the_bonded_atoms_when_clean_eV": -1.66, "largest_move_of_a_slab_atom_Å": 0.08, "wavenumbers_cm-1": "789i 20 33 54 61 71 81 91 133 138 170 194 239 264 280 325 383 447 473 491 500 501 560 576 628 670 691 696 730 756 859 1000 1057 1090 1105 1129 1136 1147 1250 1321 1415 1430", "structure_Å": "O1 0.00 0.00 1.95; C2 0.42 -1.08 2.49; C3 0.81 -2.24 1.79; H4 1.47 -1.94 0.48; C5 1.49 -3.40 2.28; O6 1.31 -4.56 1.82; C7 2.71 -3.33 3.23; F8 2.99 -2.07 3.62; F9 2.54 -4.10 4.32; F10 3.80 -3.79 2.56; C11 0.26 -1.03 4.02; F12 1.13 -0.15 4.57; F13 -0.99 -0.63 4.33; F14 0.45 -2.24 4.61; Rh(s) -0.67 0.23 0.04; Rh(s) -0.25 -2.45 0.04; Rh(s) 2.03 -1.97 -1.34; Rh(s) 0.40 -5.07 0.05"}}, "notes": ["Whatever has over nine atoms other than H is in a wider cell than the rest. Each energy is taken against its own cell's clean slab.", "In RPBE the top lies below the reactants or the products, so the barrier is only the rise to the higher of those."], "run_times": ["a search for a fragment's poses with the learned potential PET-MAD (134 atoms): 1,360 s on 16 vCPUs (AMD EPYC).", "a search for a step's saddles with the learned potential PET-MAD (134 atoms): 2,424 s on 16 vCPUs (AMD EPYC).", "rev-vdW-DF2 search for a saddle and its ends in our DFT code, with the learned potential PET-MAD choosing the steps, 2 runs (134 atoms): 2,070 to 9,167 s each on 16 vCPUs (AMD EPYC, Intel Xeon).", "rev-vdW-DF2 relaxation of a slab in our DFT code (120 atoms): 124 s on 16 vCPUs (AMD EPYC).", "rev-vdW-DF2 single point on a slab in our DFT code, with a search for lower electronic states, 3 runs (120 to 134 atoms): 92 to 717 s each on 16 vCPUs (AMD EPYC).", "r²SCAN+rVV10 single point on a slab in our DFT code, with a search for lower electronic states, 2 runs (120 to 134 atoms): 231 to 380 s each on 16 vCPUs (AMD EPYC).", "optB88-vdW single point on a slab in our DFT code, with a search for lower electronic states, 2 runs (120 to 134 atoms): 140 to 150 s each on 16 vCPUs (AMD EPYC).", "RPBE single point on a slab in our DFT code, with a search for lower electronic states, 2 runs (120 to 134 atoms): 76 to 126 s each on 16 vCPUs (AMD EPYC).", "searches for saddles and their ends with a learned potential, and not DFT (134 atoms): 14 s on one shared H100.", "rev-vdW-DF2 force constants of an adsorbate by finite differences in our DFT code, 3 runs (134 atoms): 1,937 to 6,092 s each on 16 vCPUs (AMD EPYC, Intel Xeon)."]}